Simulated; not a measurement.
{"material": "amorphous Sn₆₅Zn₃₅ oxide", "family": "amorphous oxide semiconductors", "design": {"base": "Zn", "second": "Sn", "second_percent": 65, "third": null, "third_percent": 0, "fourth": null, "fourth_percent": 0}, "nominal_atomic_percent": {"O": 62.26, "Sn": 24.53, "Zn": 13.21}, "method": "One cell of this glass, which learned potentials quenched from the melt and DFT then relaxed. One cell's values scatter about the glass's. Springs kept the hot anions from pairing. So fast a quench leaves more disorder than a real glass has, and the composition may really crystallise or unmix. VASP then calculated the cells in r²SCAN+rVV10 at one k-point, without spin. A cell counts as relaxed if no force is over 0.15 eV/Å. A learned potential proposes how the ions follow a strain or a field, and directions in which it slides are pinned. That can leave one cell's modulus a fifth too high. The moduli are Voigt's averages, an upper bound. Neighbours are counted within 1.32 times the cation's usual distance to its three nearest anions, and their means are over the cations. The mean bond length averages each kind of bond's median. The formation energy is from the elements' crystals and molecules, whose runs had their own cutoff and k-meshes, with no correction. The electrons' responses are plain r²SCAN's. The spectrum is of independent electrons on a finer mesh, with the empty bands raised by HSE06's shift. Tauc's line is fitted where α is 30,000 to 200,000 per cm, and no gap is given where it ends well below the cells' lowest transitions. The index is at 633 nm, from ε∞ in a finite field, with that spectrum's dispersion.", "check_against_measurements": {"summary": "Against measurements on dense films and bulk glasses of oxides and oxynitrides, this method's mean error, and its root-mean-square error in a change, were: density 1% low and 5% (45 cases); Young's modulus 18% low and 21% (29 cases); index 1% high and 3% (34 cases); dielectric constant κ 3% low and 37% (76 cases); Tauc gap 13% low and 23% (31 cases, and 1 with no value). Over amorphous materials of all sorts, they were 1% high and 2% for 50 bond lengths, and 1% high and 13% for 53 coordination numbers. No formation energy or thermal conductivity was compared.", "properties": {"density": {"bar": "met", "least_change_taken_as_resolved": "12%"}, "Young's modulus": {"bar": "missed, with an error in a change of 21% (23% among films), against a bar of 11% and 64% for predicting no change", "least_change_taken_as_resolved": "26%"}, "refractive index": {"bar": "missed, with an error in a change of 4.1% among films, against a bar of 3.5% and 19% for predicting no change", "least_change_taken_as_resolved": "7%"}, "dielectric constant κ": {"bar": "missed, with an error in a change of 37% (45% among films), against a bar of 15% and 90% for predicting no change", "least_change_taken_as_resolved": "57%"}, "mean bond length": {"bar": "missed, with an error in a change of 2.7% among films, against a bar of 2% and 22% for predicting no change", "least_change_taken_as_resolved": "4%"}, "mean coordination number": {"bar": "missed, with an error in a change of 13% (15% among films), against a bar of 10% and 69% for predicting no change", "least_change_taken_as_resolved": "17%"}}}, "atoms_in_the_cell": {"O": 61, "Sn": 24, "Zn": 13}, "density_g_per_cm3": 6.317, "youngs_modulus_gpa": 126.103, "mean_coordination": 5.378, "mean_bond_length_angstrom": 2.051, "formation_energy_ev_per_atom": -1.705, "bulk_modulus_gpa": 108.77, "shear_modulus_gpa": 48.25, "failures": [], "structure_from_the_learned_potential": {"cubic_cell_side_angstrom": 10.726, "positions_angstrom": {"O": [[6.566, 6.711, 1.169], [8.306, 9.573, 8.44], [4.789, 7.286, 3.248], [4.556, 5.267, 5.115], [10.386, 0.046, 9.451], [10.542, 4.59, 3.802], [8.027, 7.727, 10.156], [9.314, 5.105, 9.485], [4.317, 10.642, 1.712], [4.292, 7.931, 0.75], [7.741, 9.083, 5.75], [5.735, 4.26, 2.594], [2.029, 6.42, 8.633], [2.125, 6.561, 5.952], [4.61, 9.659, 4.127], [6.971, 10.097, 3.196], [5.36, 8.037, 8.966], [3.923, 5.261, 0.007], [10.117, 6.582, 6.137], [8.691, 4.838, 1.988], [6.616, 10.273, 10.627], [1.214, 8.972, 10.568], [10.276, 6.933, 0.678], [0.082, 9.188, 6.064], [0.295, 2.125, 5.439], [1.211, 2.613, 2.585], [2.817, 3.566, 5.61], [6.005, 10.339, 7.484], [1.162, 4.582, 0.397], [6.332, 1.591, 1.765], [4.45, 5.653, 7.78], [9.918, 0.456, 3.641], [1.771, 10.098, 2.489], [9.573, 9.534, 1.13], [7.236, 4.95, 5.082], [10.573, 8.477, 3.603], [8.346, 1.405, 6.641], [7.098, 4.242, 0.04], [3.924, 2.423, 0.774], [4.031, 1.324, 6.907], [5.559, 7.676, 6.005], [2.155, 7.49, 2.578], [8.968, 2.174, 9.051], [6.434, 3.727, 7.36], [7.995, 7.322, 3.805], [0.77, 4.207, 7.363], [8.273, 2.82, 3.798], [3.711, 0.163, 9.617], [9.102, 3.941, 6.653], [2.331, 9.37, 7.945], [3.693, 1.813, 3.507], [10.389, 7.602, 8.565], [2.336, 10.708, 5.216], [1.174, 1.373, 7.813], [9.105, 1.965, 1.52], [3.173, 3.432, 8.578], [6.165, 1.865, 9.307], [1.458, 1.674, 10.666], [3.171, 4.958, 2.88], [5.839, 2.264, 4.769], [7.411, 6.577, 7.566]], "Sn": [[0.73, 10.175, 4.331], [6.773, 8.488, 7.51], [10.218, 2.463, 3.483], [1.692, 10.704, 9.454], [2.682, 3.53, 10.478], [9.328, 8.086, 5.135], [7.502, 3.029, 5.68], [4.325, 3.622, 4.041], [2.276, 1.709, 6.125], [8.378, 5.941, 0.364], [7.521, 0.673, 8.358], [2.666, 4.931, 7.223], [0.529, 8.429, 1.678], [5.403, 0.704, 3.422], [6.164, 8.362, 0.032], [7.423, 3.261, 1.806], [5.14, 0.936, 0.123], [9.681, 8.946, 9.895], [6.308, 8.431, 4.265], [1.187, 7.859, 7.261], [4.775, 5.842, 1.701], [5.955, 5.674, 6.476], [10.212, 2.411, 7.365], [3.584, 8.906, 2.428]], "Zn": [[2.486, 1.311, 1.931], [8.543, 0.026, 2.221], [3.907, 6.716, 9.372], [9.213, 5.919, 7.749], [3.148, 6.475, 4.286], [0.502, 5.972, 9.893], [0.091, 4.799, 5.651], [7.677, 3.719, 9.031], [10.182, 1.657, 10.677], [1.266, 4.594, 2.361], [4.876, 2.657, 7.97], [4.101, 10.293, 7.73], [8.564, 5.43, 3.779]]}}, "structure_relaxed_by_dft": {"cubic_cell_side_angstrom": 10.711, "positions_angstrom": {"O": [[6.566, 6.706, 1.187], [8.301, 9.56, 8.431], [4.787, 7.279, 3.244], [4.532, 5.26, 5.125], [10.371, 0.053, 9.438], [10.536, 4.588, 3.786], [8.02, 7.713, 10.141], [9.305, 5.082, 9.474], [4.306, 10.632, 1.712], [4.281, 7.933, 0.745], [7.728, 9.08, 5.74], [5.73, 4.25, 2.602], [2.03, 6.414, 8.622], [2.118, 6.558, 5.947], [4.588, 9.645, 4.135], [6.943, 10.071, 3.174], [5.361, 8.043, 8.965], [3.93, 5.255, 0.007], [10.099, 6.567, 6.12], [8.69, 4.826, 1.983], [6.625, 10.265, 10.638], [1.219, 8.964, 10.558], [10.27, 6.903, 0.693], [0.074, 9.181, 6.063], [0.296, 2.104, 5.418], [1.202, 2.606, 2.558], [2.798, 3.56, 5.601], [6.009, 10.339, 7.474], [1.164, 4.575, 0.383], [6.32, 1.589, 1.779], [4.45, 5.646, 7.787], [9.89, 0.454, 3.619], [1.758, 10.08, 2.481], [9.548, 9.506, 1.128], [7.213, 4.948, 5.077], [10.559, 8.455, 3.599], [8.345, 1.4, 6.623], [7.07, 4.246, 0.049], [3.933, 2.429, 0.784], [4.037, 1.31, 6.876], [5.547, 7.671, 6.003], [2.152, 7.473, 2.589], [8.967, 2.179, 9.032], [6.426, 3.715, 7.352], [7.979, 7.313, 3.8], [0.768, 4.208, 7.366], [8.261, 2.826, 3.793], [3.715, 0.177, 9.607], [9.1, 3.936, 6.62], [2.332, 9.363, 7.937], [3.66, 1.804, 3.527], [10.37, 7.592, 8.552], [2.329, 10.652, 5.208], [1.183, 1.362, 7.788], [9.08, 1.964, 1.506], [3.174, 3.419, 8.559], [6.173, 1.865, 9.299], [1.465, 1.682, 10.642], [3.165, 4.949, 2.868], [5.828, 2.261, 4.762], [7.408, 6.572, 7.556]], "Sn": [[0.709, 10.165, 4.325], [6.766, 8.481, 7.504], [10.204, 2.46, 3.468], [1.693, 10.696, 9.438], [2.692, 3.529, 10.462], [9.313, 8.075, 5.131], [7.491, 3.025, 5.672], [4.308, 3.62, 4.039], [2.285, 1.687, 6.091], [8.373, 5.93, 0.362], [7.533, 0.677, 8.342], [2.672, 4.926, 7.214], [0.523, 8.41, 1.676], [5.381, 0.704, 3.428], [6.168, 8.355, 0.049], [7.41, 3.259, 1.808], [5.141, 0.942, 0.129], [9.669, 8.936, 9.879], [6.296, 8.418, 4.26], [1.187, 7.854, 7.258], [4.776, 5.828, 1.705], [5.944, 5.669, 6.476], [10.215, 2.417, 7.348], [3.572, 8.898, 2.428]], "Zn": [[2.472, 1.299, 1.91], [8.508, 0.034, 2.188], [3.897, 6.732, 9.373], [9.202, 5.879, 7.727], [3.116, 6.478, 4.277], [0.5, 5.961, 9.868], [0.113, 4.801, 5.631], [7.638, 3.704, 9.029], [10.178, 1.674, 10.664], [1.253, 4.6, 2.345], [4.87, 2.636, 7.958], [4.104, 10.268, 7.728], [8.552, 5.422, 3.778]]}}, "run_times": ["melt and quench on the learned potential PET-MAD-S 1.6 (with VASP's single points, to correct its pressure), 6 runs (98 to 101 atoms): 1,892 to 4,154 s each on 16 vCPUs (AMD EPYC, Intel Xeon).", "r²SCAN+rVV10 relaxation in VASP, 6 runs (98 to 101 atoms): 1,034 to 3,694 s each on 16 vCPUs (AMD EPYC).", "r²SCAN response to a field in VASP, 4 runs (98 to 101 atoms): 2,164 to 3,597 s each on 16 vCPUs (AMD EPYC, Intel Xeon).", "r²SCAN+rVV10 force constants in VASP, 4 runs (98 to 101 atoms): 1,792 to 2,992 s each on 16 vCPUs (AMD EPYC, Intel Xeon).", "r²SCAN+rVV10 elastic constants in VASP, 6 runs (98 to 101 atoms): 2,199 to 4,048 s each on 16 vCPUs (AMD EPYC).", "HSE06 levels in VASP, 4 runs (98 to 101 atoms): 338 to 511 s each on 16 vCPUs (AMD EPYC).", "r²SCAN optical spectrum in VASP, 4 runs (98 to 101 atoms): 1,434 to 2,097 s each on 16 vCPUs (AMD EPYC)."]}